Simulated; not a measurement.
{"material": "amorphous SiO₂/largely crystalline HfO₂ with an oxide layer of 75% Ge and 25% In", "family": "dipole layers between amorphous silica and largely crystalline hafnia", "design": {"dopant": "In", "codopant": "Ge", "share": 75}, "added_cations_1e14_per_cm2": {"Ge": 5.44, "In": 1.81}, "method": "Learned potentials made this structure. NEP89 quenched the two films, and PET-MAD relaxed them, and then, with every mass set to 25 u, melted the middle of the stack at 5000 K, held it at 3200 K for 4.5 ps, cooled it to 1400 K in 9 ps and then to 100 K, and relaxed it. r²SCAN at 500 eV (PAW, Γ point, dipole correction) then relaxed it for up to 12 steps, towards 0.12 eV/Å. Atoms tagged 0 stayed where the potentials put them, and those tagged 2 moved as one body. The undoped stacks' and crystalline oxides' values were calculated beforehand in the DFT code, with the same PAW files. A threshold shift is the vacuum step of a blank, which is the same stack with a layer of HfO₂, less this stack's.", "check_against_measurements": "This method missed its check: for six elements, differences between mean shifts were 0.32 V off, where 0.25 was allowed and predicting no change gives 0.44. That supports a large change's direction, and not its size. The other quantities are unchecked. No measured shift was compared for Ge. No measured shift was compared for In.", "limits": "There is no silicon channel, gate metal or fixed charge, and the layer was put at the interface by hand. The potentials have no explicit long-range electrostatics. PET-MAD's energies favour large dipoles more than r²SCAN's do, so it probably exaggerates differences between layers. The slab's free faces can set its gap. The melt's height is fixed by an assumed volume for each oxide, which the added thickness mostly repeats.", "note": "This is one small glass. Its step scatters from glass to glass by 0.6 to 1.2 V, depending on the layer, so only the mean of many is a prediction. A state's shares are as the DFT code divides it among the atoms, and another division would give other shares.", "zero_of_the_shifts": "The blank only adds HfO₂ to HfO₂, which should shift nothing, yet its vacuum step lies 0.26 ± 0.05 V from that of the stack with no layer, for an unknown cause. So the zero of these shifts is unsure by about that much, and those from the blank were mostly more negative than the measured ones. This layer's mean shift is negative from the blank and positive from the stack with no layer, so the calculation doesn't show which way it moves a threshold.", "threshold_shift_of_all_cells_V": {"mean": -0.107, "standard_error": 0.071, "cells": 124, "mean_from_the_stack_with_no_layer": 0.168}, "r2SCAN": {"vacuum_step_hafnia_less_silica_eV": -2.588, "slab_gap_eV": 3.364, "highest_filled_state_shares": {"O": 0.95, "Si": 0.04, "Hf": 0.0, "Ge": 0.0, "In": 0.01}, "lowest_empty_state_shares": {"O": 0.41, "Si": 0.0, "Hf": 0.56, "Ge": 0.02, "In": 0.01}, "threshold_shift_V": 0.693, "largest_force_left_eV_per_angstrom": 0.188, "dopants": {"Ge": {"effective_coordination_number": 4.21, "oxygen_bond_angstrom": 1.77, "share_of_its_oxygens_on_Si": 0.33, "share_of_its_oxygens_on_Hf": 0.67}, "In": {"effective_coordination_number": 4.9, "oxygen_bond_angstrom": 2.136, "share_of_its_oxygens_on_Si": 0.33, "share_of_its_oxygens_on_Hf": 0.78}}, "Si_O_Si_bridges": 39, "oxygens_on_one_Si": 18, "O_O_bonds": 0}, "structure_from_the_learned_potentials": {"cell_angstrom": [10.5, 10.5, 29.0], "elements": "O O O O Si Si O Si Si Si Si O O Si O O O O Si O O O Si O O O Si Si O Si Si Si Si O O O O Si O O O Si O Si O O O O Si O O O O O O Si Si O Si O O O O O Si O O O O Si O O Hf O O O O O O O O O O O O O O Hf O Hf O Hf O O Hf O O O O O Hf Hf O Hf O O O O O Hf O Hf Hf Hf O Hf O Hf O Hf O O O O O O Hf Hf Hf O Hf O O O Hf Hf Hf O O O O Hf Hf O Ge Ge Ge O O Ge O O O O Ge O O O O O O O O O In Ge In", "tags": "11100110101111110100100100100100010101110111101110000011010011101010010111211112112221122211221212112121222222211222121212121112221211212112111211111111111111111111111", "positions_angstrom": [[1.58, 2.999, 10.158], [0.316, 6.464, 13.27], [0.202, 3.557, 16.258], [1.158, 9.436, 7.209], [10.282, 9.322, 8.016], [7.64, 6.969, 11.71], [4.86, 2.582, 15.877], [3.871, 9.848, 6.524], [9.064, 3.551, 16.595], [7.702, 5.45, 6.475], [4.009, 0.156, 9.391], [4.586, 7.218, 10.855], [6.973, 6.269, 16.214], [0.769, 9.436, 17.594], [8.09, 0.032, 14.332], [9.952, 3.619, 12.468], [6.388, 6.367, 6.276], [0.971, 8.297, 11.493], [8.786, 3.986, 8.868], [4.925, 8.612, 6.354], [10.268, 4.563, 9.006], [4.45, 1.598, 8.845], [5.206, 7.167, 7.037], [9.497, 9.697, 12.349], [5.641, 7.363, 8.602], [8.546, 9.056, 5.436], [5.262, 8.662, 11.246], [4.771, 2.083, 7.332], [7.656, 3.997, 5.741], [1.184, 4.541, 9.739], [1.164, 9.407, 5.598], [3.706, 4.853, 7.932], [9.131, 0.048, 5.839], [4.79, 4.976, 9.18], [3.899, 6.18, 6.996], [8.296, 3.49, 10.331], [9.299, 10.493, 7.468], [8.411, 3.154, 11.94], [8.387, 1.532, 12.116], [4.328, 9.252, 12.445], [9.624, 7.906, 7.555], [0.081, 9.618, 11.138], [1.11, 5.665, 10.911], [9.086, 0.541, 13.175], [5.16, 9.809, 10.109], [0.422, 7.996, 5.19], [2.912, 0.574, 10.479], [6.844, 8.413, 11.514], [5.484, 6.302, 9.829], [3.931, 3.467, 7.1], [6.352, 2.299, 7.2], [4.395, 0.877, 6.289], [0.125, 0.099, 5.132], [2.744, 9.601, 5.339], [10.328, 1.328, 13.951], [1.832, 1.634, 10.998], [9.46, 7.758, 5.92], [9.208, 6.961, 11.212], [7.792, 2.586, 6.546], [8.871, 6.288, 5.699], [6.845, 5.983, 10.641], [7.215, 3.752, 12.792], [7.546, 6.585, 13.245], [8.246, 1.367, 5.556], [6.998, 9.878, 15.285], [8.867, 2.793, 7.757], [0.538, 0.682, 11.103], [2.251, 5.004, 8.631], [7.91, 5.144, 8.081], [0.267, 6.821, 11.705], [3.472, 9.816, 8.112], [10.205, 9.369, 9.596], [5.215, 5.89, 17.27], [7.294, 0.703, 18.495], [1.459, 9.465, 23.865], [1.576, 4.05, 14.209], [3.334, 7.4, 17.626], [8.418, 7.538, 18.418], [5.66, 7.887, 17.967], [6.702, 5.967, 23.868], [2.849, 6.398, 20.132], [3.42, 4.804, 17.588], [1.774, 7.715, 22.048], [9.517, 9.47, 23.815], [9.513, 5.974, 23.823], [6.192, 4.219, 17.94], [0.977, 7.991, 18.366], [5.554, 0.717, 23.436], [4.304, 4.224, 21.855], [8.146, 5.97, 22.346], [5.616, 9.448, 19.92], [4.311, 7.852, 19.6], [4.304, 0.717, 21.85], [7.029, 4.219, 22.052], [9.622, 4.326, 19.648], [7.028, 0.718, 22.052], [5.258, 6.032, 19.546], [4.26, 5.977, 23.813], [7.983, 5.502, 20.24], [2.136, 2.116, 12.516], [5.558, 4.219, 23.44], [4.712, 0.802, 19.814], [7.028, 7.719, 22.054], [6.26, 4.421, 19.966], [1.777, 0.717, 22.048], [9.556, 0.719, 21.862], [9.516, 2.468, 23.817], [6.703, 9.469, 23.868], [1.774, 4.221, 22.042], [2.892, 9.466, 22.332], [4.261, 9.47, 23.805], [9.169, 0.863, 19.536], [0.086, 5.474, 14.9], [0.311, 0.717, 23.443], [9.555, 4.221, 21.863], [5.553, 7.718, 23.44], [3.425, 7.696, 14.683], [0.312, 4.218, 23.444], [7.762, 2.65, 16.223], [0.309, 7.716, 23.446], [1.071, 4.079, 18.786], [1.458, 5.964, 23.866], [0.416, 9.731, 20.332], [1.458, 2.471, 23.859], [8.83, 4.563, 15.191], [0.48, 1.77, 19.783], [6.298, 2.17, 17.368], [2.894, 5.969, 22.335], [8.144, 9.469, 22.344], [4.261, 2.47, 23.804], [1.058, 2.386, 17.751], [6.702, 2.468, 23.864], [2.415, 2.062, 16.238], [3.069, 9.636, 20.177], [8.146, 2.468, 22.342], [9.938, 8.039, 19.768], [2.893, 2.47, 22.33], [5.699, 2.481, 19.693], [8.363, 2.656, 20.229], [9.556, 7.716, 21.862], [0.098, 6.124, 19.792], [1.864, 5.931, 18.512], [7.105, 9.184, 18.508], [4.303, 7.717, 21.852], [0.723, 2.736, 13.355], [1.694, 0.434, 20.002], [3.94, 1.096, 16.143], [2.93, 1.805, 20.07], [9.83, 7.058, 15.932], [2.418, 7.682, 16.085], [4.409, 0.82, 17.838], [8.89, 4.626, 17.83], [1.675, 6.084, 16.151], [9.757, 9.837, 18.002], [8.323, 7.23, 16.655], [8.325, 9.443, 20.197], [4.93, 5.216, 15.312], [3.56, 10.434, 14.926], [6.012, 8.84, 14.538], [7.738, 8.956, 16.438], [9.579, 2.15, 17.839], [1.661, 0.233, 18.109], [1.37, 9.095, 16.116], [6.107, 0.426, 16.095], [6.877, 5.022, 14.351], [4.348, 9.084, 14.144], [3.23, 4.024, 15.589]]}, "structure_after_r2SCAN": {"cell_angstrom": [10.5, 10.5, 29.0], "elements": "O O O O Si Si O Si Si Si Si O O Si O O O O Si O O O Si O O O Si Si O Si Si Si Si O O O O Si O O O Si O Si O O O O Si O O O O O O Si Si O Si O O O O O Si O O O O Si O O Hf O O O O O O O O O O O O O O Hf O Hf O Hf O O Hf O O O O O Hf Hf O Hf O O O O O Hf O Hf Hf Hf O Hf O Hf O Hf O O O O O O Hf Hf Hf O Hf O O O Hf Hf Hf O O O O Hf Hf O Ge Ge Ge O O Ge O O O O Ge O O O O O O O O O In Ge In", "tags": "11100110101111110100100100100100010101110111101110000011010011101010010111211112112221122211221212112121222222211222121212121112221211212112111211111111111111111111111", "positions_angstrom": [[1.534, 3.067, 10.226], [0.302, 6.502, 13.252], [-0.169, 3.228, 16.217], [1.158, 9.436, 7.209], [10.282, 9.322, 8.016], [7.589, 6.99, 11.727], [4.578, 2.357, 16.059], [3.871, 9.848, 6.524], [8.756, 3.602, 16.498], [7.702, 5.45, 6.475], [3.957, 0.173, 9.398], [4.534, 7.18, 10.85], [6.748, 6.087, 16.196], [0.436, 9.286, 17.577], [8.003, -0.159, 14.348], [9.804, 3.6, 12.568], [6.388, 6.367, 6.276], [0.936, 8.367, 11.526], [8.786, 3.986, 8.868], [4.925, 8.612, 6.354], [10.257, 4.583, 9.004], [4.45, 1.598, 8.845], [5.206, 7.167, 7.037], [9.376, 9.695, 12.279], [5.641, 7.363, 8.602], [8.546, 9.056, 5.436], [5.148, 8.633, 11.297], [4.771, 2.083, 7.332], [7.656, 3.997, 5.741], [1.168, 4.591, 9.739], [1.164, 9.407, 5.598], [3.706, 4.853, 7.932], [9.131, 0.048, 5.839], [4.791, 4.971, 9.177], [3.899, 6.18, 6.996], [8.302, 3.461, 10.331], [9.299, 10.493, 7.468], [8.284, 3.135, 11.943], [8.228, 1.523, 12.21], [4.162, 9.149, 12.494], [9.624, 7.906, 7.555], [0.019, 9.661, 11.129], [1.065, 5.736, 10.889], [8.939, 0.462, 13.191], [5.048, 9.809, 10.194], [0.422, 7.996, 5.19], [2.815, 0.623, 10.436], [6.734, 8.408, 11.594], [5.469, 6.304, 9.821], [3.931, 3.467, 7.1], [6.352, 2.299, 7.2], [4.395, 0.877, 6.289], [0.125, 0.099, 5.132], [2.744, 9.601, 5.339], [10.2, 1.211, 13.966], [1.751, 1.667, 11.009], [9.46, 7.758, 5.92], [9.162, 7.023, 11.237], [7.792, 2.586, 6.546], [8.871, 6.288, 5.699], [6.832, 6.007, 10.636], [7.033, 3.764, 12.686], [7.519, 6.532, 13.251], [8.246, 1.367, 5.556], [6.908, 9.686, 15.307], [8.867, 2.793, 7.757], [0.432, 0.739, 11.098], [2.251, 5.004, 8.631], [7.91, 5.144, 8.081], [0.231, 6.889, 11.689], [3.472, 9.816, 8.112], [10.209, 9.369, 9.591], [5.053, 5.646, 17.296], [6.991, 0.492, 18.607], [1.132, 9.21, 23.894], [1.367, 3.934, 14.297], [2.965, 7.323, 17.727], [8.183, 7.38, 18.438], [5.398, 7.617, 17.97], [6.374, 5.712, 23.896], [2.517, 6.169, 20.136], [3.196, 4.701, 17.579], [1.446, 7.46, 22.077], [9.189, 9.215, 23.844], [9.186, 5.72, 23.851], [6.04, 4.017, 18.013], [0.539, 7.812, 18.325], [5.227, 0.463, 23.465], [3.976, 3.97, 21.884], [7.818, 5.716, 22.374], [5.313, 9.188, 19.92], [4.002, 7.607, 19.592], [3.976, 0.463, 21.878], [6.702, 3.965, 22.081], [9.237, 4.067, 19.536], [6.701, 0.464, 22.08], [4.944, 5.79, 19.573], [3.932, 5.722, 23.842], [7.655, 5.23, 20.239], [2.014, 2.088, 12.561], [5.23, 3.964, 23.468], [4.415, 0.538, 19.827], [6.7, 7.464, 22.083], [5.891, 4.158, 20.028], [1.45, 0.463, 22.076], [9.229, 0.464, 21.89], [9.188, 2.214, 23.845], [6.375, 9.214, 23.896], [1.447, 3.966, 22.071], [2.564, 9.212, 22.36], [3.933, 9.215, 23.833], [8.837, 0.641, 19.626], [-0.121, 5.427, 14.764], [-0.016, 0.462, 23.471], [9.228, 3.966, 21.891], [5.226, 7.463, 23.469], [3.297, 7.613, 14.816], [-0.016, 3.963, 23.472], [7.512, 2.622, 16.19], [-0.018, 7.461, 23.475], [0.813, 3.851, 18.73], [1.131, 5.709, 23.895], [0.09, 9.492, 20.322], [1.131, 2.216, 23.888], [8.612, 4.526, 15.08], [0.169, 1.503, 19.77], [6.137, 1.947, 17.364], [2.567, 5.714, 22.363], [7.816, 9.214, 22.372], [3.934, 2.215, 23.832], [0.62, 2.163, 17.759], [6.375, 2.214, 23.892], [2.098, 1.927, 16.332], [2.751, 9.376, 20.22], [7.819, 2.214, 22.371], [9.642, 7.756, 19.838], [2.566, 2.215, 22.358], [5.315, 2.258, 19.666], [7.978, 2.426, 20.332], [9.229, 7.461, 21.89], [-0.204, 5.852, 19.79], [1.547, 5.737, 18.501], [6.809, 8.968, 18.474], [3.976, 7.462, 21.88], [0.562, 2.629, 13.388], [1.399, 0.176, 19.984], [3.56, 0.935, 16.28], [2.629, 1.537, 20.109], [9.61, 6.949, 15.85], [2.169, 7.562, 16.123], [4.153, 0.412, 17.848], [8.732, 4.778, 17.671], [1.43, 5.953, 16.124], [9.487, 9.933, 17.904], [8.155, 6.942, 16.698], [8.019, 9.186, 20.208], [4.738, 5.0, 15.312], [3.386, 10.367, 14.942], [5.85, 8.734, 14.539], [7.55, 8.689, 16.452], [9.106, 2.345, 18.162], [1.43, 0.004, 18.124], [1.092, 8.948, 16.117], [6.103, 0.256, 16.168], [6.64, 4.993, 14.258], [4.183, 9.001, 14.199], [3.008, 3.873, 15.634]]}, "run_times": ["melt and quench of 2 cells with the learned potential PET-MAD, 64 runs (167 atoms): 2,345 to 8,513 s each on 4 vCPUs (AMD EPYC, Intel Xeon).", "r²SCAN relaxation, 126 runs (167 atoms): 116 to 744 s each on 16 vCPUs (AMD EPYC, Intel Xeon).", "HSE06 single point, 4 runs (167 atoms): 436 to 985 s each on 16 vCPUs (AMD EPYC, Intel Xeon).", "r²SCAN relaxation (167 atoms): 988 s on 16 vCPUs (Intel Xeon)."]}